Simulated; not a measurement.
{"series": "on hydroxylated monoclinic ZrO₂(001), with 7.5 bridging OH per nm²: first TaL₅ binds at O–H and loses L as HL; and in this step H₂O replaces the grafted group's L with OH, releasing HL", "what_changes": "the ligand L", "about": "These values are gathered from the members' own records, and the series may have further members that aren't given here. A pair of members is compared in the methods that have both. The methods disagree on it if two put it in opposite orders, each by more than any stated margin, and it's otherwise too close to tell if one is within that margin. Signs are counted likewise. A percentage is null where the mean size is within the margin. Agreement between methods doesn't show that they're right.", "quantities": [{"quantity": "the adsorption energy, in eV", "methods_and_checks": ["Plane-wave PAW DFT on slabs in VASP 6.6.1, with no zero-point terms. A learned potential proposed the structures, r²SCAN+rVV10 converged them, and any other method is a single point on those. This sort of step missed our check against measurements. Against 4 measured apparent activation energies, of silanes with silica's OH and of water with Al–CH₃, with zero-point terms added, r²SCAN+rVV10 was off by 0.27 eV on average (31% of their mean size), and too low in 2. On the same structures the error was 0.26 eV (30%) in HSE06-D3(BJ), 0.28 eV (33%) in rev-vdW-DF2, 0.48 eV (56%) in RPBE. Of 5 differences over 0.3 eV between those cases, r²SCAN+rVV10 had the right sign in 3, and was off by 0.45 eV (55%) on average. One reference was measured in supercritical CO₂, and one is our slope through two measured rates. No barrier of a metal precursor, or on a nitride, was checked. As a rough test of energies, one molecule's ligand exchanges in r²SCAN+rVV10 released this share of a whole cycle's measured heat, which includes the film's condensation: 72% for Al₂O₃. These checks, and any counts of repeated searches, are from calculations in our DFT code, another code. On our DFT code's structures for 81 cases, VASP's barriers and energies differed from that code's by a mean 0.016 eV in r²SCAN+rVV10 (1.4% of their mean size), by 0.009 eV or less in HSE06-D3(BJ) and RPBE (under 1%), and by 0.031 eV in rev-vdW-DF2 (3%). In the 38 quickest of 64 cases that were repeated whole, r²SCAN+rVV10's values differed by a median 0.013 eV (1%). But three of those searches ended with another path or site, and had values up to fourfold, or 1.5 eV, apart. RPBE has no dispersion term, so can put a state that dispersion binds, as it does a large adsorbed molecule, far too high. The methods' agreement is therefore also counted without it."], "members": [{"member": "Cl", "note": "Its own record lists a doubt.", "r²SCAN+rVV10": -1.2, "HSE06-D3(BJ)": -1.1, "rev-vdW-DF2": -1.05, "RPBE": -0.5}, {"member": "NMe₂", "note": "Its own record lists a doubt. Its path starts with one bond already parted, for which no saddle was located.", "r²SCAN+rVV10": -0.76, "HSE06-D3(BJ)": -0.64, "rev-vdW-DF2": -0.63, "RPBE": 0.0}], "agreement": {"margin": 0.03, "all methods but RPBE": {"on_each_member's_sign": {"agree": 2, "disagree": 0}, "on_each_pair's_order": {"agree": 1, "disagree": 0}}, "all methods": {"on_each_member's_sign": {"agree": 1, "disagree": 0, "too_close_to_tell": 1}, "on_each_pair's_order": {"agree": 1, "disagree": 0}}, "HSE06-D3(BJ) against r²SCAN+rVV10": {"on_each_member's_sign": {"agree": 2, "disagree": 0}, "on_each_pair's_order": {"agree": 1, "disagree": 0}, "mean_difference": 0.11, "mean_absolute_difference_as_percent_of_the_mean_size": 11.2, "mean_absolute_difference_in_changes_between_members_as_percent_of_their_mean_size": 4.5}, "rev-vdW-DF2 against r²SCAN+rVV10": {"on_each_member's_sign": {"agree": 2, "disagree": 0}, "on_each_pair's_order": {"agree": 1, "disagree": 0}, "mean_difference": 0.14, "mean_absolute_difference_as_percent_of_the_mean_size": 14.3, "mean_absolute_difference_in_changes_between_members_as_percent_of_their_mean_size": 4.5}, "RPBE against r²SCAN+rVV10": {"on_each_member's_sign": {"agree": 1, "disagree": 0, "too_close_to_tell": 1}, "on_each_pair's_order": {"agree": 1, "disagree": 0}, "mean_difference": 0.73, "mean_absolute_difference_as_percent_of_the_mean_size": 74.5, "mean_absolute_difference_in_changes_between_members_as_percent_of_their_mean_size": 13.6}}}, {"quantity": "the reaction energy, in eV", "methods_and_checks": ["Plane-wave PAW DFT on slabs in VASP 6.6.1, with no zero-point terms. A learned potential proposed the structures, r²SCAN+rVV10 converged them, and any other method is a single point on those. This sort of step missed our check against measurements. Against 4 measured apparent activation energies, of silanes with silica's OH and of water with Al–CH₃, with zero-point terms added, r²SCAN+rVV10 was off by 0.27 eV on average (31% of their mean size), and too low in 2. On the same structures the error was 0.26 eV (30%) in HSE06-D3(BJ), 0.28 eV (33%) in rev-vdW-DF2, 0.48 eV (56%) in RPBE. Of 5 differences over 0.3 eV between those cases, r²SCAN+rVV10 had the right sign in 3, and was off by 0.45 eV (55%) on average. One reference was measured in supercritical CO₂, and one is our slope through two measured rates. No barrier of a metal precursor, or on a nitride, was checked. As a rough test of energies, one molecule's ligand exchanges in r²SCAN+rVV10 released this share of a whole cycle's measured heat, which includes the film's condensation: 72% for Al₂O₃. These checks, and any counts of repeated searches, are from calculations in our DFT code, another code. On our DFT code's structures for 81 cases, VASP's barriers and energies differed from that code's by a mean 0.016 eV in r²SCAN+rVV10 (1.4% of their mean size), by 0.009 eV or less in HSE06-D3(BJ) and RPBE (under 1%), and by 0.031 eV in rev-vdW-DF2 (3%). In the 38 quickest of 64 cases that were repeated whole, r²SCAN+rVV10's values differed by a median 0.013 eV (1%). But three of those searches ended with another path or site, and had values up to fourfold, or 1.5 eV, apart. RPBE has no dispersion term, so can put a state that dispersion binds, as it does a large adsorbed molecule, far too high. The methods' agreement is therefore also counted without it."], "members": [{"member": "Cl", "note": "Its own record lists a doubt.", "r²SCAN+rVV10": -0.19, "HSE06-D3(BJ)": -0.07, "rev-vdW-DF2": -0.16, "RPBE": -0.22}, {"member": "NMe₂", "note": "Its own record lists a doubt.", "r²SCAN+rVV10": -1.41, "HSE06-D3(BJ)": -1.39, "rev-vdW-DF2": -1.39, "RPBE": -2.28}], "agreement": {"margin": 0.03, "all methods but RPBE": {"on_each_member's_sign": {"agree": 2, "disagree": 0}, "on_each_pair's_order": {"agree": 1, "disagree": 0}}, "all methods": {"on_each_member's_sign": {"agree": 2, "disagree": 0}, "on_each_pair's_order": {"agree": 1, "disagree": 0}}, "HSE06-D3(BJ) against r²SCAN+rVV10": {"on_each_member's_sign": {"agree": 2, "disagree": 0}, "on_each_pair's_order": {"agree": 1, "disagree": 0}, "mean_difference": 0.07, "mean_absolute_difference_as_percent_of_the_mean_size": 8.8, "mean_absolute_difference_in_changes_between_members_as_percent_of_their_mean_size": 8.2}, "rev-vdW-DF2 against r²SCAN+rVV10": {"on_each_member's_sign": {"agree": 2, "disagree": 0}, "on_each_pair's_order": {"agree": 1, "disagree": 0}, "mean_difference": 0.025, "mean_absolute_difference_as_percent_of_the_mean_size": 3.1, "mean_absolute_difference_in_changes_between_members_as_percent_of_their_mean_size": 0.8}, "RPBE against r²SCAN+rVV10": {"on_each_member's_sign": {"agree": 2, "disagree": 0}, "on_each_pair's_order": {"agree": 1, "disagree": 0}, "mean_difference": -0.45, "mean_absolute_difference_as_percent_of_the_mean_size": 56.2, "mean_absolute_difference_in_changes_between_members_as_percent_of_their_mean_size": 68.9}}}]}